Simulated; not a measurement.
{"formula": "CeCdSn2", "space_group": "P4/mmm", "property": "plasma frequency and Fermi velocity", "method": {"name": "r²SCAN", "program": "The DFT code and BoltzTraP2 26.3.1", "known_error": "In our tests on 28 metals, its plasma frequencies missed the measured ones by 13% in the median and were mostly too high, most of all in the magnets Fe and FeSn, at 1.7 and 2.6 times the measured."}, "notes": ["BoltzTraP2 interpolated the bands from 2940 irreducible k-points. The sums over the Fermi surface are at 300 K, without spin–orbit coupling. The plasma frequency is Drude's, unscreened. All electrons are taken to have one mean free path λ, which isn't calculated. Correlations that make electrons heavier are left out.", "These are the figures of the magnetic order that is given, and can change much with that order.", "Where Ce's 4f states lie at the Fermi level, their correlation can make the real velocity and plasma frequency far lower.", "The remaining notes are on the crystal's structure and ground state.", "r²SCAN leaves the 4f electron of trivalent Ce at the Fermi level, which can make an insulator a metal. A partly filled 4f shell has several states in r²SCAN, and a calculation can end in one that is up to 0.1 eV per atom above the lowest.", "r²SCAN can give a metal moments that are too large, or that the real one lacks, and can choose the wrong order."], "caution": "The crystal's structure or ground state is in some doubt; see the notes after the results.", "structure": {"cell": {"a": 4.804, "c": 4.475}, "sites": [["Ce", "1a", 0, 0, 0], ["Cd", "1c", 0.5, 0.5, 0], ["Sn", "2e", 0, 0.5, 0.5]], "relaxed_in": "r²SCAN", "starting_structure": "a calculated one from the Open Quantum Materials Database"}, "values": {"plasma_frequency_eV": 4.94, "rms_fermi_velocity_1e5_m_per_s": 5.97, "resistivity_times_mean_free_path_1e-16_ohm_m2": 13.8, "lowest_plasma_frequency_eV": 4.9, "highest_plasma_frequency_eV": 5.03, "resistivity_times_mean_free_path_along_best_axis_1e-16_ohm_m2": 13.2, "resistivity_times_mean_free_path_along_worst_axis_1e-16_ohm_m2": 15.1}, "ground_state": {"method": "r²SCAN", "program": "dft", "energy_above_hull_meV_per_atom": 0, "magnetic_order": "antiferromagnetic", "kind_of_order_is_decided_in_this_method": false}, "notes_on_the_results": {"notes": ["The plasma frequency is 4.90 eV in the ab plane and 5.03 along c, with a root mean square of 4.94. On their own k-mesh, these sums have 0.68 states per eV and atom at the Fermi level.", "The resistivity times λ is 13.2 × 10⁻¹⁶ Ω m² in the ab plane and 15.1 along c, with a harmonic mean of 13.8.", "The remaining notes are on the crystal's structure and ground state.", "The magnetic order is undecided, since the lowest states are too close to rank with confidence."]}, "run_times": {"this_property": ["r²SCAN single point with band energies, 11 runs (8 atoms, 1,000 k-points, spin-polarised): from 58 s (bands at 448 k-points) to 3.5 min (bands at 320 k-points) on 16 vCPUs (Intel Xeon), summing to 18 min.", "BoltzTraP2, band interpolation and Boltzmann transport, 5 runs (8 atoms, 14 bands): from 7 s (75 irreducible k-points) to 63 s (2,940 irreducible k-points) on 4 vCPUs (Intel Xeon), summing to 1.9 min.", "Together these used 5.0 vCPU-hours."]}}